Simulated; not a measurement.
{"formula": "Y4N2SeS2", "space_group": "C2/m", "property": "elastic stiffness", "method": {"name": "r²SCAN, from the stresses under strains of about 1% with the atoms relaxed, at 0 K", "program": "dft", "known_error": "In our tests of r²SCAN on semiconductors and insulators without moments, the bulk modulus was typically 6% from the measured one (167 crystals), and the shear modulus 4%, mostly too high (57)."}, "notes": ["The constants are the independent ones, in Voigt's notation, with x along a and y in the plane of a and b.", "The first three moduli are a polycrystal's, as Hill's means of Reuss's and Voigt's bounds, and they give the sound speeds and the Debye temperature. The hydrostatic bulk modulus is a single crystal's, in the limit of zero pressure. The minimum conductivity is Cahill's estimate of what vibrations alone would carry in the same solid fully disordered, at high temperature, and isn't the crystal's.", "An elastically stable crystal can still have unstable vibrations.", "The remaining notes are on the crystal's structure and ground state.", "The gap in r²SCAN is typically 20 to 30% too narrow, by our tests."], "structure": {"cell": {"a": 12.991, "b": 3.854, "c": 10.015, "beta": 128.26}, "sites": [["Y", "4i", 0.2411, 0, 0.3551], ["Y", "4i", 0.4378, 0, 0.1547], ["N", "4i", 0.3563, 0, 0.6364], ["Se", "2a", 0, 0, 0], ["S", "4i", 0.1746, 0, 0.7822]], "relaxed_in": "r²SCAN", "starting_structure": "a calculated one, made by putting other elements into a structure from the Materials Project or the Crystallography Open Database and relaxing it with the learned potential PET-OMat"}, "values": {"bulk_modulus_GPa": 80.5, "shear_modulus_GPa": 45.2, "young_modulus_GPa": 114, "poisson_ratio": 0.26, "elastically_stable": true, "elastic_constants_GPa": {"C11": 138, "C12": 57.8, "C13": 47.6, "C22": 168, "C23": 41.8, "C33": 138, "C44": 47.7, "C55": 29.8, "C66": 58.7, "C15": -14.2, "C25": -5.5, "C35": -5.0, "C46": -5.9}, "density_g_per_cm3": 4.44, "hydrostatic_bulk_modulus_GPa": 78.8, "bulk_modulus_bounds_GPa": [78.8, 82.1], "shear_modulus_bounds_GPa": [43.3, 47.0], "universal_anisotropy_index": 0.48, "bulk_over_shear_modulus": 1.78, "young_moduli_along_x_y_z_GPa": [105, 140, 119], "linear_compressibilities_along_x_y_z_per_TPa": [4.6, 3.29, 4.78], "longitudinal_sound_speed_km_per_s": 5.63, "transverse_sound_speed_km_per_s": 3.19, "mean_sound_speed_km_per_s": 3.54, "debye_temperature_K": 377, "minimum_lattice_thermal_conductivity_W_per_m_K": 0.85}, "ground_state": {"method": "r²SCAN", "program": "dft", "energy_above_hull_meV_per_atom": 19, "magnetic_order": "none"}, "run_times": {"this_property": ["r²SCAN relaxation in a fixed cell for the elastic constants, 9 runs (9 atoms, 108 k-points): from 8 s (1 step) to 18 s (6 steps) on 16 vCPUs (AMD EPYC), summing to 2.0 min."]}}